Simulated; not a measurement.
{"formula": "Sr4(BO3)2(O2)", "space_group": "P-1", "property": "orbital make-up of the electronic states", "method": {"name": "r²SCAN, with Löwdin's projections of the states", "program": "our DFT code", "known_error": "In our tests on 61 crystals, our DFT code and VASP agreed within 0.05 eV on a centre and 1 point on a share nine times in ten, but another choice of orbitals often changes a share by 10 to 60% of itself, and typically moves a centre by 0.1 eV, or by 0.3 for an early metal's d and 0.7 for a metal's p."}, "notes": ["Our DFT code projects the states on free atoms' orbitals, made orthogonal by Löwdin's method, and our own script averages over energy, so counts and shares are approximate.", "A shell's centre is the mean energy of the middle 80% of its filled states, over all its element's atoms, and its marks are the means around their 10% and 90% points. Its count includes its share of the bonds, so a formally empty shell has one too.", "What a shell has below the lowest energy that is counted, as in the 2s bands of N, O and F, is left out, so its count can be short.", "Energies are from the valence-band top, and states are counted down to −12 eV. A shell may have gaps between its marks, so its centre is a mean and needn't be a level. Weight in a distant band can pull a mark far out, and the centre too.", "The shares of the highest filled and the lowest empty state are means over any states that are degenerate with them. Those within 0.3 eV can differ, since a flatter band nearby can outweigh that state.", "The empty d shell of Sr is projected on for the shares, and not for the counts.", "The d shell of Sr is wide enough to take in part of the neighbours' states, so its weight in the filled states can be too high.", "The remaining notes are on the crystal's structure and ground state.", "The gap in r²SCAN is typically 20 to 30% too narrow, by our tests."], "caution": "Some of these results are doubtful; see the notes after them.", "values": {"filled_shells": {"B 2p": {"electrons_per_atom": 1.0, "centre_eV": -4.91, "lower_mark_eV": -5.4, "upper_mark_eV": -4.1}, "O 2p": {"electrons_per_atom": 5.0, "centre_eV": -3.22, "lower_mark_eV": -5.7, "upper_mark_eV": -1.0}}, "shares_within_0.3_eV_of_the_valence_band_top_percent": {"O 2p": 95, "Sr 4d": 4, "the rest": 2}, "shares_within_0.3_eV_of_the_conduction_band_bottom_percent": {"Sr 4d": 16, "O 2p": 13, "the rest": 70}, "shares_of_the_highest_filled_state_percent": {"O 2p": 96, "Sr 4d": 3, "the rest": 1}, "shares_of_the_lowest_empty_state_percent": {"Sr 4d": 11, "O 2p": 2, "the rest": 87}}, "structure": {"cell": {"a": 6.66, "b": 8.706, "c": 8.63, "alpha": 120.43, "beta": 88.8, "gamma": 104.02}, "sites": [["Sr", "2i", 0.1696, 0.102, 0.3814], ["Sr", "2i", 0.2138, 0.3902, 0.8776], ["Sr", "2i", 0.2615, 0.6093, 0.465], ["Sr", "2i", 0.278, 0.0181, 0.9069], ["B", "2i", 0.0032, 0.3089, 0.1385], ["B", "2i", 0.4708, 0.6382, 0.7811], ["O", "2i", -0.001, 0.2861, 0.2877], ["O", "2i", 0.0421, 0.8449, 0.0355], ["O", "2i", 0.0595, 0.484, 0.167], ["O", "2i", 0.2161, 0.0708, 0.6526], ["O", "2i", 0.1792, 0.8838, 0.4874], ["O", "2i", 0.3757, 0.465, 0.6343], ["O", "2i", 0.4897, 0.202, 0.2307], ["O", "2i", 0.4728, 0.3455, 0.0578]], "relaxed_in": "r²SCAN", "starting_structure": "a calculated one from the Alexandria database"}, "ground_state": {"method": "r²SCAN", "program": "our DFT code", "energy_above_hull_meV_per_atom": 53, "magnetic_order": "none"}, "notes_on_the_results": {"notes": ["The rest of the states lies in shells that aren't named, such as most elements' outer s, or in no orbital, as between the atoms. At the conduction-band bottom it is so large that the named shells are a poor description. Most metals' empty p shells aren't projected on, so their neighbours' counts and shares take in part of that weight.", "The remaining notes are on the crystal's structure and ground state.", "The crystal's relaxation moved far from the starting structure."]}, "run_times": {"this_property": ["Our DFT code, r²SCAN single point with density of states, 2 runs (28 atoms, 4×4×4 k-mesh, 576-point k-mesh for the density of states): 89 s to 1.7 min each on 16 vCPUs (AMD EPYC).", "Of these, the runs added for the analysis of the shells (methods run: r²SCAN) used 24 vCPU-minutes.", "Of these, the runs added for the analysis of the band edges (methods run: r²SCAN) used 27 vCPU-minutes.", "A calculation may also rest on runs that weren't added for it."]}}